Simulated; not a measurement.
{"formula": "SrAgPdF6", "space_group": "P-31c", "property": "phonon spectrum", "method": {"name": "harmonic phonons by finite displacements in r²SCAN", "program": "Our DFT code for the forces and phonopy 4.13 for the interpolation, with our own scripts for the force constants and sums", "known_error": "In our tests of r²SCAN, 11 of 136 crystals with a measured structure had an imaginary mode, and in 7 crystals whose lowest mode was at 20i to 73i cm⁻¹, VASP's lay within 9 cm⁻¹ of it."}, "notes": ["The force constants are from frozen waves at 4 distinct wavevectors, on a superlattice that is at least 12 Å across.", "The electrons are smeared by 0.15 eV, which weakens any anomaly that comes from the Fermi surface.", "The zone's boundary is listed only where a wave doubles the cell.", "The k-points can move a metal's low modes far: in our tests a denser mesh raised one by half in one metal, and made a large imaginary one real in another.", "The spectrum is that of this magnetic state, and weak moments that the real metal lacks could hide an instability.", "The dispersion's lines are in the reciprocal axes of the conventional cell, and run from Γ up to the wave that doubles the primitive cell. A point with * is interpolated, which is least sure for the lowest branches, and can make a real mode imaginary.", "A negative frequency is an imaginary one.", "The remaining notes are on the crystal's structure and ground state.", "Without a U, r²SCAN can turn an insulating oxide or halide with moments into a metal.", "r²SCAN can give a metal moments that are too large, or that the real one lacks, and can choose the wrong order."], "caution": "Some of these results are doubtful; see the notes after them.", "values": {"has_imaginary_modes": true, "most_imaginary_frequency_cm-1": -268, "most_imaginary_at": "Γ", "highest_frequency_cm-1": 448, "optical_frequencies_at_gamma_cm-1": [-268, -268, -213, -213, -37, 9, 66, 66, 71, 71, 86, 90, 92, 115, 115, 133, 133, 139, 139, 166, 166, 166, 169, 169, 175, 182, 199, 199, 210, 220, 220, 228, 239, 248, 248, 248, 261, 261, 263, 263, 292, 292, 293, 312, 378, 409, 414, 414, 433, 433, 436], "frequencies_at_zone_boundary_cm-1": {"L": [-257, -257, -172, -172, -28, -28, 40, 40, 52, 52, 66, 66, 81, 81, 88, 88, 99, 99, 114, 114, 134, 134, 140, 140, 147, 147, 171, 171, 189, 189, 195, 195, 218, 218, 239, 239, 245, 245, 254, 254, 257, 257, 278, 278, 302, 302, 311, 311, 413, 413, 426, 426, 445, 445], "A": [-256, -256, -256, -256, -20, -20, 38, 38, 38, 38, 51, 51, 86, 86, 100, 100, 100, 100, 132, 132, 132, 132, 169, 169, 170, 170, 170, 170, 205, 205, 217, 217, 217, 217, 237, 237, 241, 241, 241, 241, 285, 285, 285, 285, 288, 288, 320, 320, 424, 424, 424, 424, 429, 429], "M": [-239, -235, -178, -128, -33, -27, 37, 41, 55, 59, 61, 65, 77, 81, 83, 98, 98, 102, 111, 131, 132, 139, 140, 143, 144, 146, 146, 160, 187, 193, 203, 214, 216, 222, 223, 242, 244, 247, 251, 253, 257, 261, 268, 273, 283, 303, 307, 335, 403, 419, 428, 436, 438, 443]}, "dispersion_cm-1": {"(ζ, 0, 0)": {"ζ = 0": [-268, -268, -213, -213, -37, 0, 0, 0, 9, 66, 66, 71, 71, 86, 90, 92, 115, 115, 133, 133, 139, 139, 166, 166, 166, 169, 169, 175, 182, 199, 199, 210, 220, 220, 228, 239, 248, 248, 248, 261, 261, 263, 263, 292, 292, 293, 312, 378, 409, 414, 414, 433, 433, 436], "ζ = 1/4*": [-254, -247, -189, -180, -34, -31, 30, 37, 46, 58, 63, 80, 81, 82, 85, 93, 95, 106, 117, 119, 131, 142, 143, 148, 159, 161, 182, 188, 193, 195, 197, 202, 207, 221, 228, 243, 245, 247, 248, 253, 256, 265, 273, 275, 286, 304, 306, 345, 407, 417, 428, 430, 436, 443], "ζ = 1/2": [-239, -235, -178, -128, -33, -27, 37, 41, 55, 59, 61, 65, 77, 81, 83, 98, 98, 102, 111, 131, 132, 139, 140, 143, 144, 146, 146, 160, 187, 193, 203, 214, 216, 222, 223, 242, 244, 247, 251, 253, 257, 261, 268, 273, 283, 303, 307, 335, 403, 419, 428, 436, 438, 443]}, "(ζ, ζ, 0)": {"ζ = 0": [-268, -268, -213, -213, -37, 0, 0, 0, 9, 66, 66, 71, 71, 86, 90, 92, 115, 115, 133, 133, 139, 139, 166, 166, 166, 169, 169, 175, 182, 199, 199, 210, 220, 220, 228, 239, 248, 248, 248, 261, 261, 263, 263, 292, 292, 293, 312, 378, 409, 414, 414, 433, 433, 436], "ζ = 1/3*": [-231, -199, -199, -136, -30, -30, 38, 45, 45, 63, 69, 73, 73, 80, 80, 81, 98, 98, 117, 117, 117, 121, 132, 132, 154, 154, 169, 170, 183, 183, 203, 203, 211, 228, 232, 232, 247, 248, 248, 259, 259, 259, 273, 282, 289, 289, 308, 308, 417, 417, 430, 434, 443, 443], "ζ = 1/2": [-239, -235, -178, -128, -33, -27, 37, 41, 55, 59, 61, 65, 77, 81, 83, 98, 98, 102, 111, 131, 132, 139, 140, 143, 144, 146, 146, 160, 187, 193, 203, 214, 216, 222, 223, 242, 244, 247, 251, 253, 257, 261, 268, 273, 283, 303, 307, 335, 403, 419, 428, 436, 438, 443]}, "(0, 0, ζ)": {"ζ = 0": [-268, -268, -213, -213, -37, 0, 0, 0, 9, 66, 66, 71, 71, 86, 90, 92, 115, 115, 133, 133, 139, 139, 166, 166, 166, 169, 169, 175, 182, 199, 199, 210, 220, 220, 228, 239, 248, 248, 248, 261, 261, 263, 263, 292, 292, 293, 312, 378, 409, 414, 414, 433, 433, 436], "ζ = 1/4*": [-267, -267, -230, -230, -32, -7, 20, 20, 26, 54, 54, 76, 83, 83, 86, 88, 113, 113, 132, 132, 135, 135, 165, 165, 165, 173, 174, 174, 195, 205, 205, 209, 221, 221, 231, 244, 245, 245, 248, 248, 254, 275, 275, 291, 291, 294, 312, 355, 418, 418, 419, 430, 430, 434], "ζ = 1/2": [-256, -256, -256, -256, -20, -20, 38, 38, 38, 38, 51, 51, 86, 86, 100, 100, 100, 100, 132, 132, 132, 132, 169, 169, 170, 170, 170, 170, 205, 205, 217, 217, 217, 217, 237, 237, 241, 241, 241, 241, 285, 285, 285, 285, 288, 288, 320, 320, 424, 424, 424, 424, 429, 429]}}, "density_of_states": {"bin_width_cm-1": 25, "percent_of_modes": [0, 5, 6, 8, 7, 7, 6, 6, 6, 9, 8, 5, 4, 1, 0, 0, 5, 7], "percent_imaginary": 11.1}, "mean_frequency_cm-1": null, "zero_point_energy_meV_per_atom": null, "vibrational_entropy_J_per_K_mol_atoms": null, "isochoric_heat_capacity_J_per_K_mol_atoms": null}, "structure": {"cell": {"a": 6.029, "c": 8.562}, "sites": [["Ag", "2b", 0, 0, 0], ["Sr", "2c", "1/3", "2/3", 0.25], ["Pd", "2d", "2/3", "1/3", 0.25], ["F", "12i", 0.0478, 0.3693, 0.6233]], "relaxed_in": "r²SCAN", "starting_structure": "a calculated one from the Alexandria database"}, "ground_state": {"method": "r²SCAN", "program": "our DFT code", "energy_above_hull_meV_per_atom": 98, "magnetic_order": "ferromagnetic"}, "notes_on_the_results": {"notes": ["The imaginary modes weren't calculated again with more k-points, although too few can make one where the bands are steep.", "There are imaginary modes at 4 of the 4 wavevectors that were calculated. The lowest calculated mode is 268i cm⁻¹ at Γ. It has 99% of its kinetic energy on F, and moves the atoms mostly perpendicular to c. F moves furthest. So in r²SCAN the crystal would distort at 0 K, but that functional can invent such a mode in a magnetic metal. In our test it gave a stable ferromagnet (hcp Co) a mode of about 250i cm⁻¹ in two codes, where PBEsol has a real one at 266 cm⁻¹. But 11% of the modes in its spectrum are imaginary, against 1% in that test.", "The sums over the modes don't count as values, since they need every mode to be real. With every imaginary mode, which is 11.1% of all, taken as a real one of the same size, the sums over the zone give a mean frequency of 199 cm⁻¹, a zero-point energy of 37.1 meV per atom, and at 298 K an entropy of 32.3 and a heat capacity of 22.7 J/(K·mol of atoms). The lowest gap in the spectrum runs from 378 to 403 cm⁻¹.", "It's calculated as a metal, without LO–TO splitting, so if the real crystal has a gap, the top of each band of modes may be too low.", "The forces are those of its calculated ferromagnetic order at 0 K.", "The remaining notes are on the crystal's structure and ground state.", "The Pd ions lie on a symmetry axis and, by a rough count from the net moment, may have their d level partly filled. Uniform strains that split it led to no clearly lower state, but no run started from a Jahn–Teller distortion that alternates from ion to ion. So r²SCAN could have missed a gap that needs such a distortion, or an order of the orbitals or charges."]}, "run_times": {"this_property": ["Our DFT code, r²SCAN single point, 48 runs (spin-polarised): from 15 s (18 atoms, 192 k-points) to 3.5 min (36 atoms, 96 k-points) on 16 vCPUs, summing to 70 min.", "phonopy, phonon spectrum and thermal properties from given force constants (18 atoms): 2 s on 4 vCPUs (Intel Xeon).", "phonopy, phonon density of states from given force constants (18 atoms): 1 s on 4 vCPUs (Intel Xeon).", "phonopy, phonon dispersion from given force constants (18 atoms): 1 s on 4 vCPUs (Intel Xeon).", "Together these used 19 vCPU-hours."]}}